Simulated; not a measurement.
{"formula": "KLiPu2O4", "space_group": "Cmcm", "property": "refractive index and optical absorption", "method": {"name": "r²SCAN by independent particles, moved to HSE06's gap, without excitons, local fields, phonons or spin–orbit coupling", "program": "dft", "known_error": "We have no test on magnets, and in our tests on 54 other crystals with direct gaps over 1.2 eV, it missed the refractive index measured below the gap by 3% on average."}, "notes": ["Spin–orbit coupling, which is left out, splits a partly filled f shell, and may change the gap and this spectrum markedly.", "The onsets share the error of HSE06's gap. We have no test on such magnets, and in our tests on four magnetic dioxides of actinides HSE06 missed the measured gap by 0.3 eV on average.", "Coordinates of k are in the reciprocal axes of the conventional cell.", "The remaining notes are on the crystal's structure and ground state.", "A partly filled 5f shell has several states in r²SCAN, and a calculation can end in one that is up to 0.1 eV per atom above the lowest, with another gap and another ranking of the magnetic orders.", "r²SCAN puts the filled 5f levels of plutonium too high and the empty ones too low, so the real gap may be much wider than r²SCAN's, as it was by 1.5 to 2 eV in our tests of three dioxides.", "The ground state's two gaps alone don't show whether spin–orbit coupling has inverted the bands.", "With spin–orbit coupling a gap in r²SCAN is usually too narrow, unless the bands are inverted, so it needn't be nearer the real one than the gap without.", "r²SCAN can choose the wrong magnetic order, or give one to a crystal that really has none."], "caution": "Some of these results are doubtful; see the notes after them.", "values": {"refractive_index_at_long_wavelengths": 2.13, "electronic_permittivity": 4.52, "refractive_index_at_589_nm": 2.43, "refractive_index_at_589_nm_by_polarisation": {"along a": 2.86, "along b": 2.25, "along c": 2.11}, "birefringence_at_long_wavelengths": 0.282, "birefringence_at_589_nm": 0.743, "abbe_number": null, "onset_of_direct_absorption_at_1_per_μm_eV": 2.27, "onset_above_band_gap_eV": 0.0, "onset_of_direct_absorption_at_10_per_μm_eV": 2.37, "direct_absorption_at_589_nm_per_μm": 0, "efficiency_of_an_ideal_solar_cell_0.5_μm_thick_by_direct_absorption_percent": 17.1}, "structure": {"cell": {"a": 3.561, "b": 11.895, "c": 11.747}, "sites": [["K", "4c", 0, 0.1007, 0.25], ["Li", "4c", 0, 0.8231, 0.25], ["Pu", "8f", 0, 0.3706, 0.056], ["O", "4a", 0, 0, 0], ["O", "4c", 0, 0.4067, 0.25], ["O", "8f", 0, 0.2476, 0.604]], "relaxed_in": "r²SCAN", "starting_structure": "a calculated one from the Alexandria database"}, "ground_state": {"method": "r²SCAN", "program": "dft", "energy_above_hull_meV_per_atom": 13, "magnetic_order": "antiferromagnetic"}, "notes_on_the_results": {"notes": ["Every transition is moved up by 1.49 eV, which makes the least direct gap 2.27 eV, as in HSE06. That is also its band gap.", "The transition across r²SCAN's least direct gap, at the zone-boundary point k = (0, 1, 0), is weak: its Kane energy 2|p|²/m is 0.24 eV, as a mean over polarisations (0.72 along a, 0.00 along b and 0.00 along c). No transition at that point up to 3.0 eV higher has a mean Kane energy of 1 eV.", "Some polarisation reaches 1 per μm at 2.27 eV, and at 2.46 eV all of them do, a spread of 0.19 eV. By axis, it is first reached at 2.27 eV along a, 2.34 eV along b and 2.46 eV along c.", "Up to 9 eV, the mean ε₂, smoothed by 0.1 eV, has peaks of 3.5 at 2.5 eV, 2.1 at 3.9 eV and 4.3 at 8.2 eV.", "The mean index rises by 0.0007 from 656 to 486 nm, for an Abbe number of 2101.2, which doesn't count, since the crystal absorbs at or near those wavelengths.", "Sunlight (AM1.5G) offers 9.5 mA/cm² above the band gap of 2.27 eV, of which a film 500 nm thick on a mirror, with no reflection at its front, absorbs 9.4. With only the radiative loss of a perfect absorber with that gap, a film's efficiency would be 17.1%. That is as uncertain as the absorption near the edge.", "The shift exceeds the gap that it corrects, so the strength of the absorption near the edge is uncertain. Where that absorption is strong, the index is uncertain too, even at long wavelengths. In a magnet one shift for all transitions is crude, and those within an ion's own shell, which colour many such crystals, are missing. With Pu, spin–orbit coupling could lower the edge by anything from almost nothing to about 1.2 eV, and no value from this spectrum is corrected for that. If p, d or f levels of Pu form a band edge, spin–orbit coupling mixes them, which can brighten a weak or forbidden transition, though not one that parity forbids, and can shrink the spread between polarisations. r²SCAN misplaces the f levels of Pu, so the transitions from or to them are unreliable.", "The remaining notes are on the crystal's structure and ground state.", "The ground state's moments on plutonium are the spins alone, without the orbital moments that spin–orbit coupling brings. The real moments on plutonium, and their order, may be quite different, or they may vanish."]}, "run_times": {"this_property": ["HSE06 single point with band energies, 2 runs (16 atoms, 48 k-points, bands at 3 k-points, spin-polarised): 8.2 to 8.8 min each on 16 vCPUs (Intel Xeon).", "PBEsol+U single point, 2 runs (16 atoms, 12 k-points, spin-polarised): 24 to 28 s each on 4 vCPUs (Intel Xeon).", "PBEsol+U search for the lowest filling of the orbitals (16 atoms, 12 k-points, spin-polarised, light settings): 5.7 min on 4 vCPUs (Intel Xeon).", "r²SCAN single point with independent-particle optics, 2 runs (16 atoms, 192 k-points, spin-polarised): 49 s (1 k-point for the optics, 70 empty bands) and 21 min (100 empty bands, k·p interpolation between the k-points) on 16 vCPUs.", "Together these used 11 vCPU-hours."]}}